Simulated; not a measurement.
{"formula": "Sr2Ag2Zn", "space_group": "C2/m", "property": "electric field gradients and quadrupole couplings", "method": {"name": "r²SCAN", "program": "dft", "known_error": "In our tests on 74 crystals, 83 quadrupole couplings of various elements lay typically 10% from the measured ones, and within 25% four times in five, though small ones can be far off."}, "notes": ["The gradients are for atoms at rest. Vzz is the tensor's principal value of largest size. A coupling is the size of eQVzz/h, for the isotope's tabulated quadrupole moment Q (Stone, IAEA, INDC(NDS)-0833, 2021). A site's number counts its element's sites in the structure's order."], "caution": "Some of these results are doubtful; see the notes after them.", "structure": {"cell": {"a": 11.531, "b": 4.648, "c": 11.663, "beta": 118.35}, "sites": [["Sr", "4i", 0.0174, 0, 0.3403], ["Sr", "4i", 0.1957, 0, 0.1153], ["Ag", "4i", 0.3518, 0, 0.439], ["Ag", "4i", 0.4948, 0, 0.12], ["Zn", "4i", 0.2738, 0, 0.6481]], "relaxed_in": "r²SCAN", "starting_structure": "a calculated one from the Alexandria database"}, "values": {"sites": {"Sr1": {"Vzz_1e21_V_per_m2": 1.83, "asymmetry": 0.65, "isotope": "87Sr", "quadrupole_coupling_size_MHz": 13.5, "highest_NQR_line_MHz": 2.17}, "Sr2": {"Vzz_1e21_V_per_m2": 1.7, "asymmetry": 0.85, "isotope": "87Sr", "quadrupole_coupling_size_MHz": 12.6, "highest_NQR_line_MHz": 1.97}, "Ag1": {"Vzz_1e21_V_per_m2": 4.38, "asymmetry": 0.02}, "Ag2": {"Vzz_1e21_V_per_m2": -6.32, "asymmetry": 0.46}, "Zn": {"Vzz_1e21_V_per_m2": 2.11, "asymmetry": 0.3, "Vzz_axis": "towards a neighbouring Ag", "isotope": "67Zn", "quadrupole_coupling_size_MHz": 6.21, "highest_NQR_line_MHz": 1.83}}}, "ground_state": {"method": "r²SCAN", "program": "dft", "energy_above_hull_meV_per_atom": 9, "magnetic_order": "none"}, "notes_on_the_results": {"notes": ["At Sr1, Sr2, Ag1 and Ag2, a coarser mesh of k-points may change the gradient by up to a quarter, or by 0.04 × 10²¹ V/m² where it is small.", "Where the asymmetry is near 1, Vzz's sign and axis say little."]}, "run_times": {"this_property": ["r²SCAN single point with electric field gradients, 2 runs (10 atoms): 43 s (800 k-points) and 67 s (1,512 k-points) on 16 vCPUs (AMD EPYC)."]}}